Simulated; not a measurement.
{"formula": "CaHfS3", "space_group": "Pnma", "property": "Seebeck coefficient against doping and temperature", "of": {"carriers": "holes"}, "method": {"name": "Boltzmann equation at a constant relaxation time, on r²SCAN's bands with spin–orbit coupling", "program": "The DFT code and BoltzTraP2 26.3.1", "known_error": "In our only tests with gaps over 1 eV in r²SCAN, on three oxides and TiCoSb, whose gaps reach 2.2 eV, it fell short of all 14 measured coefficients, typically by a third. Our checks add no k-points between the lines that a note describes, so a value can occasionally be off by several times what they show, above all where many bands cross near an edge, as in a supercell."}, "notes": ["Each mass is that of one parabolic band with as many holes and the same conductivity or Seebeck coefficient.", "The values without an axis are for grains of all orientations side by side.", "While one sign of carrier conducts, the coefficient depends on how the relaxation time changes with energy, and not on its length. The second set of values has scattering in proportion to the density of states, which in doped crystals missed measurements by more, nearly always falling short, and sometimes had the wrong sign.", "Doping only moves the Fermi level in the static crystal's bands, which is crude at 10²¹ per cm³. Phonon drag and polarons are left out, and whether the crystal can be so doped or so heated isn't calculated.", "The remaining notes are on the crystal's structure and ground state.", "The gap in r²SCAN is typically 20 to 30% too narrow, by our tests."], "structure": {"cell": {"a": 6.999, "b": 9.562, "c": 6.533}, "sites": [["Ca", "4c", 0.0908, 0.25, 0.4681], ["Hf", "4a", 0, 0, 0], ["S", "4c", 0.4672, 0.25, 0.622], ["S", "8d", 0.1911, 0.5616, 0.6841]], "relaxed_in": "r²SCAN", "starting_structure": "a calculated one from the Materials Project"}, "values": {"net_doping_per_cm3": [1e+18, 1e+19, 1e+20, 1e+21], "seebeck_coefficient_microvolt_per_K": {"300 K": [418, 230, 101, 58], "600 K": [557, 363, 197, 102], "900 K": [657, 460, 277, 139]}, "seebeck_coefficient_with_scattering_by_density_of_states_microvolt_per_K": {"300 K": [348, 160, 27, -7], "600 K": [452, 257, 86, -4], "900 K": [531, 334, 148, 17]}, "seebeck_coefficient_by_axis_microvolt_per_K": {"a": {"300 K": [426, 240, 122, 74], "600 K": [592, 399, 234, 127], "900 K": [700, 503, 317, 166]}, "b": {"300 K": [414, 226, 89, 47], "600 K": [540, 345, 177, 84], "900 K": [633, 436, 253, 121]}, "c": {"300 K": [424, 238, 112, 60], "600 K": [572, 378, 211, 105], "900 K": [670, 473, 287, 141]}}, "conductivity_over_relaxation_time_1e18_per_ohm_m_s": {"300 K": [0.055, 0.53, 4.2, 26], "600 K": [0.041, 0.4, 3.5, 23], "900 K": [0.03, 0.29, 2.7, 19]}, "conductivity_over_relaxation_time_by_axis_1e18_per_ohm_m_s": {"a": {"300 K": [0.026, 0.25, 2.2, 21], "600 K": [0.022, 0.22, 2.1, 19], "900 K": [0.02, 0.2, 1.9, 17]}, "b": {"300 K": [0.1, 0.99, 7.3, 34], "600 K": [0.071, 0.69, 5.8, 30], "900 K": [0.046, 0.46, 4.1, 25]}, "c": {"300 K": [0.036, 0.35, 3.0, 22], "600 K": [0.029, 0.29, 2.7, 19], "900 K": [0.023, 0.22, 2.1, 16]}}, "undoped_seebeck_coefficient_microvolt_per_K": {"900 K": -228}, "undoped_seebeck_coefficient_with_scattering_by_density_of_states_microvolt_per_K": {"900 K": 279}, "undoped_seebeck_coefficient_by_axis_microvolt_per_K": {"a": {"900 K": -571}, "b": {"900 K": 116}, "c": {"900 K": -298}}, "undoped_conductivity_over_relaxation_time_1e18_per_ohm_m_s": {"900 K": 0.00012}, "undoped_conductivity_over_relaxation_time_by_axis_1e18_per_ohm_m_s": {"a": {"900 K": 0.00012}, "b": {"900 K": 0.00014}, "c": {"900 K": 9.9e-05}}, "undoped_carriers_of_each_sign_per_cm3": {"900 K": 1700000000000000.0}, "fermi_level_below_the_valence_band_top_eV": {"300 K": [-0.06, 0.01, 0.11, 0.3], "600 K": [-0.19, -0.07, 0.07, 0.27], "900 K": [-0.37, -0.19, 0.0, 0.23]}, "conductivity_mass_in_electron_masses": {"300 K": [0.51, 0.53, 0.67, 1.1], "600 K": [0.69, 0.7, 0.8, 1.2], "900 K": [0.95, 0.96, 1.0, 1.5]}, "seebeck_mass_in_electron_masses": {"300 K": [0.56, 0.58, 0.78, 2.0], "600 K": [0.82, 0.84, 1.0, 1.8], "900 K": [1.2, 1.2, 1.3, 1.8]}, "highest_power_factor_over_relaxation_time_1e10_W_per_m_K2_s": {"300 K": 8.7, "600 K": 24, "900 K": 38}, "doping_at_that_power_factor_per_cm3": {"300 K": 1e+21, "600 K": 1e+21, "900 K": 1e+21}, "seebeck_coefficient_at_that_power_factor_microvolt_per_K": {"300 K": 58, "600 K": 102, "900 K": 139}, "with_a_coefficient_of_at_least_100_microvolt_per_K": {"highest_power_factor_over_relaxation_time_1e10_W_per_m_K2_s": {"300 K": 4.3}, "doping_at_that_power_factor_per_cm3": {"300 K": 1e+20}, "seebeck_coefficient_at_that_power_factor_microvolt_per_K": {"300 K": 101}}, "gap_of_these_bands_eV": 1.77}, "ground_state": {"method": "r²SCAN", "program": "dft", "energy_above_hull_meV_per_atom": 30, "magnetic_order": "none"}, "notes_on_the_results": {"notes": ["The bands have a gap of 1.77 eV, against a gap of 1.83 eV without spin–orbit coupling.", "Within 0.3 eV of their top, the valence bands have maxima at Γ (one valley), at Γ (one valley, 0.11 eV lower) and at Γ (one valley, 0.23 eV lower).", "The sums count the calculated bands' states within 1.2 eV of the band edges, with BoltzTraP2's limit on the Fermi function's argument (fd._FD_XMAX) set to 60. For the second set, our script finds the mean squared velocity at each energy in bins of 0.005 meV, on up to eight randomly shifted k-meshes.", "BoltzTraP2 interpolated the bands from 606 k-points that symmetry leaves distinct, and misses further points near the edges by about 1 meV. The crystal's lattice planes lie up to 9.6 Å apart, so each k-point near a band edge was put on a line of 12 across the zone, at right angles to those planes. As a check, the sums were repeated with lines of half as many, and with a Fourier series that is smoother from one line to the next, each time with other random shifts. That changes the given tables of Seebeck coefficients and conductivities by 4% or less, with a coefficient's size taken as at least 86 μV/K and at most 500.", "The undoped values hang on the gap, and the coefficient above all on the assumption that electrons and holes have the same relaxation time. At 900 K the two sets disagree even in its sign, so the bands alone don't settle it. At 900 K they hold only for a perfect crystal, since a real one's defects can outnumber so few carriers. At 300 and 600 K so few carriers cross the gap that they aren't given.", "The highest power factor is sought among the dopings of 10¹⁷ to 10²¹ per cm³ that give the coefficient the carriers' own sign, and leave the Fermi level within 0.5 eV of the gap. At 300, 600 and 900 K it is still rising at one of those limits. At 300 K its coefficient is under 100 μV/K in size, so the carriers' own conduction of heat would leave a poor thermoelectric."]}, "run_times": {"this_property": ["r²SCAN+SOC single point with band energies, 3 runs (20 atoms, 24 k-points): from 33 s (bands at 26 k-points) to 2.4 min (bands at 134 k-points) on 16 vCPUs (AMD EPYC), summing to 4.0 min.", "r²SCAN+SOC single point with band energies, 3 runs (20 atoms, 24 k-points): from 5.2 min (bands at 133 k-points) to 7.0 min (bands at 132 k-points) on 16 vCPUs (Intel Xeon), summing to 19 min.", "BoltzTraP2, band interpolation and Boltzmann transport, 3 runs (20 atoms, 19 bands): from 12 s to 17 s (both of those: 606 irreducible k-points) on 4 vCPUs (AMD EPYC), summing to 44 s.", "BoltzTraP2, band interpolation and search for valleys (20 atoms, 19 bands, 214 irreducible k-points): 3 s on 4 vCPUs (AMD EPYC).", "Together these used 6.2 vCPU-hours."]}}